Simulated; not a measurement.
{"formula": "K4PaPu3S8", "space_group": "R-3m", "property": "band gap", "method": {"name": "HSE06, without phonons or spin–orbit coupling", "program": "dft"}, "notes": ["HSE06 exaggerates a metal's splitting of the spins, and can make a half-metal of one that really has no such gap, or no moments.", "The calculation keeps the crystal's symmetry, so it could miss a gap that needs orbitals or charges to order, or atoms to pair.", "The remaining notes are on the crystal's structure and ground state.", "Few compounds of Pa have been made, so a missing competing phase is likelier than usual.", "A partly filled 5f shell has several states in r²SCAN, and a calculation can end in one that is up to 0.1 eV per atom above the lowest, with another gap and another ranking of the magnetic orders.", "The ground state's moments on protactinium and plutonium are the spins alone, without the orbital moments that spin–orbit coupling brings. The real moments on protactinium and plutonium, and their order, may be quite different, or they may vanish.", "r²SCAN+rVV10 can give a metal moments that are too large, or that the real one lacks, and can choose the wrong order."], "caution": "Some of these results are doubtful; see the notes after them.", "structure": {"cell": {"a": 8.28, "c": 21.713}, "sites": [["K", "3a", 0, 0, 0], ["K", "9e", 0.5, 0, 0], ["Pa", "3b", 0, 0, 0.5], ["Pu", "9d", 0.5, 0, 0.5], ["S", "6c", 0, 0, 0.2361], ["S", "18h", 0.1623, 0.8377, 0.5688]], "relaxed_in": "r²SCAN+rVV10", "starting_structure": "a calculated one from the Alexandria database"}, "values": {"band_gap_eV": 0.0, "gap_of_one_spin_eV": 3.87}, "ground_state": {"method": "r²SCAN+rVV10", "program": "dft", "energy_above_hull_meV_per_atom": 2, "band_gap_eV": 0.0, "band_gap_with_spin_orbit_eV": 0.0, "magnetic_order": "ferromagnetic", "kind_of_order_is_decided_in_this_method": false}, "notes_on_the_results": {"notes": ["It is a half-metal in HSE06: the minority spin has a gap of 3.87 eV, with the Fermi level about 3.5 eV above the gap's lower edge.", "HSE06's state is the lower of two that were found with the d or f orbitals filled differently, by 23 meV per atom.", "In r²SCAN+rVV10 it is a half-metal too.", "The remaining notes are on the crystal's structure and ground state.", "The magnetic order is undecided, since the lowest states are too close to rank with confidence.", "The ground state's Fermi level lies less than 0.1 eV above a gap of about 0.3 eV, with 1 electron between them for every 16 atoms. r²SCAN puts the filled 5f levels of protactinium and plutonium too high and the empty ones too low, which can close a gap, and then makes its magnetic order unreliable."], "on_the_method": {"known_error": "In our tests HSE06 and r²SCAN disagreed on which magnets are half-metals, as on Co₂MnSi and Co₂FeSi, and we have no test of one spin's gap against measurement."}}, "run_times": {"this_property": ["HSE06 single point with band energies (16 atoms, 50 k-points, bands at 4 k-points, spin-polarised): 23 min on 16 vCPUs (AMD EPYC).", "HSE06 single point with band energies (16 atoms, 50 k-points, bands at 4 k-points, spin-polarised): 22 min on 32 vCPUs (AMD EPYC).", "PBEsol+U single point, 3 runs (16 atoms, 9 k-points, spin-polarised): 19 s to 2.5 min each on 4 vCPUs (AMD EPYC), summing to 3.2 min.", "PBEsol+U search for the lowest filling of the orbitals (16 atoms, 9 k-points, spin-polarised, light settings): 3.6 min on 4 vCPUs (AMD EPYC).", "Together these used 18 vCPU-hours."]}}